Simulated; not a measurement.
{"title": "On amorphous AlOF, one Al atom takes 1 Me₂amd in exchange for the surface's halide", "sort": "ligand exchange", "process": "A model of a step in thermal atomic layer etching. Materials and reagents are varied systematically, so this pair needn't be a known or workable etch.", "surface": "amorphous AlOF. The reacting atom is one of the top Al atoms, chosen for its bonds to F. As prepared it has 4 F and 2 O as neighbours, of which 1 F is terminal. But the starting surface here is a rebuilt form that a search found, 0.21 eV below the prepared one in r²SCAN+rVV10, in which the Al atom has 4 F and 2 O as neighbours. An O and an F have also traded sites about 5 Å from that atom, which gives 0.05 eV of that gain.", "notation": "Each energy is that of its equation's right side less the left, so it's negative where energy is released. What isn't in square brackets is a gas. Me₂amd is N,N'-dimethylacetamidinate.", "series": [{"series": "On fluorides and fluorinated surfaces, a metal atom takes 1 Me₂amd in exchange for the surface's halide", "what_changes": "the surface", "here": "amorphous AlOF"}, {"series": "On amorphous AlOF, one Al atom takes 1 of an anionic ligand in exchange for the surface's halide", "what_changes": "the ligand", "here": "Me₂amd"}, {"series": "On amorphous AlOF, one Al atom takes one Me₂amd after another", "what_changes": "their number", "here": 1}], "method": {"slab": "The slab is the lowest of 16 melts that were quenched within about 25 ps by the learned potential PET-MAD with D3(BJ). Both its sides were relaxed in r²SCAN+rVV10 before its lowest atoms were held. For this record DFT relaxed all but the 50 held atoms of the slab's 108 (Al₃₆O₃₆F₃₆), in a periodic cell of 11.80 by 11.80 Å at 90° (1.39 nm²) that is 30 Å high.", "dft": "Plane-wave PAW DFT in our DFT code, with a cutoff of 570 eV (around which the plane waves fade out), the Γ point alone, Gaussian smearing of 0.02 eV and a dipole correction. Each gas is one molecule in a box, at the same cutoff. Structures were converged on r²SCAN+rVV10's own forces, to 0.03 eV/Å unless a doubt says otherwise, by our optimiser, in which a learned potential only chooses the next point. Each energy is then a single point with a search for lower electronic states, magnetic ones included. The values in HSE06-D3(BJ), rev-vdW-DF2, RPBE and ωB97M-V are such single points on r²SCAN+rVV10's structures, and not those methods' own minima or saddles. RPBE has no dispersion term, so can put a state that dispersion binds, as it does a large adsorbed molecule, far too high.", "search": "Each changed surface was searched with the potential PET-MAD-S 1.6, learned from r²SCAN without spin, with D3(BJ) added, in 432 to 672 relaxations from random starts, short hot dynamics, ligands placed anew and hops of anions. Only forms in which every ligand is whole and bonded to the reacting atom, and no other metal atom has moved by over 1.6 Å, were counted. Those counts include a deeper search, from new starts and with more moves of anions, for the starting surface, the surface with 1 Me₂amd on its Al atom and 1 F fewer and the surface without its Al atom and 3 F. The prepared surface stays the start unless DFT puts another form over 0.1 eV lower. A further search began from a form of the state before that DFT had relaxed. The vacancy was also searched without the limit on moves. More starts were then made from these states' forms and their relatives' (with other ligands, or more or fewer, on this slab or a like one), and most were first relaxed and ranked with a second learned potential. Such a start led DFT to the given form of [the starting surface], [the surface with 1 Me₂amd on its Al atom and 1 F fewer], [the surface without its Al atom and 3 F] and [the surface without its Al atom and 3 F, with its other metal atoms free to change sites]. This record's counts and times leave out that ranking, and the starts that weren't kept. Molecules' shapes and spins were searched with the learned potential OrbMol-v2. DFT relaxed the lowest one or few of each, and its own lowest is given. A lower form may exist."}, "known_errors": ["This sort missed our check against the temperatures at which chlorosilanes and TiCl₄ begin to etch fluoride powders, which tests only an order. Over 17 cases, the energy of an atom's whole removal from one flat face in r²SCAN+rVV10 put 28 of 38 like pairs (74%) in the measured order, where the mark was 75% and chance gives 50%. Those cases rest on seven slabs, and no other ligand or sort of surface was tested.", "A search with twice the effort and another seed led DFT to a form of one of the changed surfaces over 0.1 eV lower in 11 of 46 repeated cases (by up to 1.33 eV). Those repeats were made without any deeper search. On halides, slabs with 1.5 to 2.1 times the atoms changed 12 cases' energies by 0.076 eV on average (2.1% of their mean size), and by at most 0.22. VASP, on the same structures and where it found the same total moments, changed 26 cases' energies by 0.035 eV on average (1.3% of their mean size), and by at most 0.18. A finer k-mesh changed 24 cases' energies by 0.007 eV on average (0.2% of their mean size), and by at most 0.08.", "With two or more ligands on the atom, one search alone can miss a far lower form. ", "Molecules and crystals passed our check of the changes between like cases, against measured or tabulated enthalpies, which include the vibrations that these energies lack. r²SCAN+rVV10's mean errors, with their shares of the enthalpies' mean size, were 0.17 eV (5%) for 19 sublimations of halides, 0.10 eV (9%) for 13 gaseous dimers and adducts, 0.31 eV (33%) for 9 gas reactions that each exchange two to four F for Cl (half of it from InF₃ alone) and 0.33 eV (35%) for 4 reactions that form gaseous acetylacetonates. In the first two groups its values mostly lie above the enthalpies. On r²SCAN+rVV10's structures the four shares were 4, 8, 50 and 52% in HSE06-D3(BJ); 11, 10, 39 and 46% in rev-vdW-DF2; 43, 42, 41 and 53% in RPBE; 4, 5, 35 and 24% in ωB97M-V.", "Energies are electronic ones, extrapolated to no smearing, with no zero-point, thermal or entropy terms and no spin–orbit coupling. They hold for this slab and coverage, and the slab's size wasn't varied for this case.", "These are differences between minima. No barrier was calculated, nor any decomposition of the ligands, and each gas is the one written molecule, though some would condense or form larger ones."], "doubts": ["An amorphous surface has many unlike sites, and this is one site of one small model."], "values": [{"quantity": "energy to take up the last ligand from its acid", "definition": "[the starting surface] + H(Me₂amd) → [the surface with 1 Me₂amd on its Al atom and 1 F fewer] + HF", "eV": {"r²SCAN+rVV10": -0.49, "HSE06-D3(BJ)": -0.63, "rev-vdW-DF2": -0.54, "RPBE": 0.18, "ωB97M-V": -0.59}, "agreement": "The 4 methods with dispersion agree on the sign, and span 0.14 eV, or 29% of r²SCAN+rVV10's value. RPBE, without dispersion, has the opposite sign to r²SCAN+rVV10."}, {"quantity": "energy for the atom to leave with its ligands", "definition": "[the surface with 1 Me₂amd on its Al atom and 1 F fewer] → [the surface without its Al atom and 3 F] + AlF₂(Me₂amd)", "eV": {"r²SCAN+rVV10": 5.65, "HSE06-D3(BJ)": 5.39, "rev-vdW-DF2": 4.77, "RPBE": 2.36, "ωB97M-V": 5.6}, "agreement": "The 4 methods with dispersion agree on the sign, and span 0.88 eV, or 16% of r²SCAN+rVV10's value. RPBE, without dispersion, has the same sign as r²SCAN+rVV10."}, {"quantity": "energy for the atom to leave as its plain halide", "definition": "[the starting surface] → [the surface without its Al atom and 3 F] + AlF₃", "eV": {"r²SCAN+rVV10": 5.57, "HSE06-D3(BJ)": 5.24, "rev-vdW-DF2": 4.59, "RPBE": 2.79, "ωB97M-V": 5.41}, "agreement": "The 4 methods with dispersion agree on the sign, and span 0.98 eV, or 18% of r²SCAN+rVV10's value. RPBE, without dispersion, has the same sign as r²SCAN+rVV10."}, {"quantity": "energy of the whole removal from this site", "definition": "[the starting surface] + H(Me₂amd) → [the surface without its Al atom and 3 F] + AlF₂(Me₂amd) + HF", "eV": {"r²SCAN+rVV10": 5.15, "HSE06-D3(BJ)": 4.76, "rev-vdW-DF2": 4.23, "RPBE": 2.54, "ωB97M-V": 5.01}, "agreement": "The 4 methods with dispersion agree on the sign, and span 0.92 eV, or 18% of r²SCAN+rVV10's value. RPBE, without dispersion, has the same sign as r²SCAN+rVV10."}, {"quantity": "energy of the vacancy's healing", "definition": "[the surface without its Al atom and 3 F] → [the surface without its Al atom and 3 F, with its other metal atoms free to change sites]", "eV": {"HSE06-D3(BJ)": -0.72, "rev-vdW-DF2": -0.57, "RPBE": -0.14, "ωB97M-V": -0.73}}], "notes": ["With 1 Me₂amd, 1 of the surface's own O has changed site. That state's energy includes this, on which the methods can differ much.", "Around the vacancy, 1 of the surface's own O has changed site. That state's energy includes this, on which the methods can differ much.", "The energies of leaving and removal are to the vacancy at the atom's own site. Adding the energy of healing gives them once its neighbours have moved."], "states": {"about": "All of these are r²SCAN+rVV10's, unless a key names another method. An atom's number is its place in the cell, and a bonded neighbour is any atom within about 1.3 times the sum of the covalent radii. A slab's gap and edges are those of the whole thin slab at its k-points, surface states and underside included, so they aren't the material's own. Where a molecule has no bound empty level, its LUMO is a state of its box. The dipole is the whole cell's, and is positive where its positive end is on top. Numbers differ from state to state. Positions are those of the reacting atom, its ligands and their bonded neighbours, or of the atoms around a vacancy, with the vacuum along +z.", "each": [{"state": "the starting surface", "formula": "Al₃₆O₃₆F₃₆", "other_starts_relaxed_by_dft_lie_higher_by_eV": [0.05, 0.17, 0.21], "bonded_neighbours_Å": {"Al1": "F51 1.67, F59 1.93, F38 1.97, F57 2.10, O92 1.83, O83 1.92"}, "bonds_that_tie_it_to_the_surface_Å": {"Al1": [1.83, 1.92, 1.93, 1.97, 2.1]}, "bader_charges_e": {"Al1": 2.63}, "gap_eV": {"r²SCAN+rVV10": 4.72, "HSE06-D3(BJ)": 5.81}, "band_edges_from_the_vacuum_eV": {"r²SCAN+rVV10": {"highest_filled": -8.17, "lowest_empty": -3.46}, "HSE06-D3(BJ)": {"highest_filled": -9.03, "lowest_empty": -3.23}}, "dipole_e_Å": -0.18, "positions_Å": "Al1 8.30 4.44 13.32; F38 10.25 4.76 13.24; F51 8.59 3.05 14.20; F57 8.59 6.01 14.68; F59 6.50 4.71 13.95; O83 7.48 3.70 11.75; O92 8.21 5.95 12.31"}, {"state": "the surface with 1 Me₂amd on its Al atom and 1 F fewer", "formula": "Al₃₆C₄H₉N₂O₃₆F₃₅", "other_starts_relaxed_by_dft_lie_higher_by_eV": [0.16, 0.16, 0.53, 0.54, 0.61, 0.61, 0.82], "bonded_neighbours_Å": {"Al1": "O91 1.84, O82 1.91, F51 1.86, F38 1.94, F58 1.99, N108 1.95"}, "bonds_that_tie_it_to_the_surface_Å": {"Al1": [1.84, 1.86, 1.91, 1.94, 1.99]}, "ligands'_bonds_to_metal_atoms_Å": ["Me₂amd: N108–Al1 1.95, N112–Al3 1.89"], "rise_from_its_starting_place_Å": 0.01, "bader_charges_e": {"Al1": 2.61, "N108": -1.44, "N112": -1.48, "sum over the ligands": -0.78}, "gap_eV": {"r²SCAN+rVV10": 3.92, "HSE06-D3(BJ)": 4.79}, "band_edges_from_the_vacuum_eV": {"r²SCAN+rVV10": {"highest_filled": -6.46, "lowest_empty": -2.54}, "HSE06-D3(BJ)": {"highest_filled": -7.07, "lowest_empty": -2.27}}, "dipole_e_Å": 0.53, "positions_Å": "Al1 8.28 4.34 13.33; Al3 8.11 7.39 13.64; F38 10.21 4.56 13.17; F51 8.54 2.57 13.85; F58 6.35 4.41 13.80; O82 7.54 3.69 11.69; O91 8.21 5.95 12.45; N108 8.48 4.82 15.21; C109 7.95 3.87 16.19; C110 9.21 5.82 15.69; C111 9.82 5.75 17.06; N112 9.39 6.92 14.95; C113 10.30 7.96 15.45; H114 7.62 4.38 17.10; H115 8.66 3.09 16.46; H116 7.07 3.38 15.78; H117 10.84 6.13 17.04; H118 9.84 4.74 17.45; H119 9.26 6.38 17.76; H120 10.40 8.73 14.70; H121 9.93 8.42 16.36; H122 11.30 7.57 15.62"}, {"state": "H(Me₂amd)", "formula": "C₄H₁₀N₂", "other_starts_relaxed_by_dft_lie_higher_by_eV": [0.05], "bonded_neighbours_Å": {"H1": "N2 1.00"}, "bader_charges_e": {"H1": 0.39, "N6": -1.24}}, {"state": "HF", "formula": "HF", "bonded_neighbours_Å": {"H1": "F2 0.92"}, "bader_charges_e": {"H1": 0.72, "F2": -0.72}}, {"state": "the surface without its Al atom and 3 F", "formula": "Al₃₅O₃₆F₃₃", "other_starts_relaxed_by_dft_lie_higher_by_eV": [0.07, 0.2, 0.29, 0.48], "bonded_neighbours_Å": {"F53": "Al2 1.87, Al7 2.02, Al22 2.11", "F55": "Al20 1.65", "O79": "Al6 1.68, Al22 1.73", "F37": "Al30 1.81, Al2 2.04", "Al22": "O79 1.73, O78 1.76, O81 1.82, O70 1.88, F53 2.11", "Al2": "O77 1.79, O100 1.83, O98 1.85, F53 1.87, F37 2.04", "Al30": "O94 1.76, O83 1.76, F37 1.81, F41 1.97, F54 2.11", "Al7": "O77 1.74, O97 1.76, O70 1.77, O83 1.82, F53 2.02"}, "gap_eV": {"r²SCAN+rVV10": 4.29, "HSE06-D3(BJ)": 5.41}, "dipole_e_Å": -0.19, "positions_Å": "Al2 20.20 7.27 13.61; Al7 21.09 7.03 10.95; Al22 18.78 5.18 10.91; Al30 23.31 5.81 12.74; F37 21.96 6.26 13.87; F53 20.14 5.91 12.34; F55 18.23 4.63 14.16; O79 19.24 3.65 11.57"}, {"state": "AlF₂(Me₂amd)", "formula": "AlC₄H₉N₂F₂", "bonded_neighbours_Å": {"Al1": "F3 1.65, F2 1.65, N4 1.90, N8 1.90, C6 2.30"}, "bader_charges_e": {"Al1": 2.57, "F2": -0.89, "F3": -0.89, "N4": -1.47, "N8": -1.47}, "homo_lumo_gap_eV": {"r²SCAN+rVV10": 4.55, "HSE06-D3(BJ)": 5.52}, "positions_Å": "Al1 9.97 9.47 9.95; F2 11.59 9.46 9.61; F3 9.60 9.44 11.56; N4 8.90 10.60 8.87; C5 8.53 11.95 8.50; C6 8.36 9.52 8.30; C7 7.32 9.58 7.24; N8 8.88 8.41 8.82; C9 8.49 7.08 8.42; H10 9.06 12.65 9.14; H11 8.80 12.18 7.46; H12 7.46 12.13 8.63; H13 6.41 10.04 7.65; H14 7.07 8.60 6.86; H15 7.66 10.21 6.42; H16 8.72 6.88 7.36; H17 9.04 6.36 9.01; H18 7.42 6.89 8.58"}, {"state": "AlF₃", "formula": "AlF₃", "bonded_neighbours_Å": {"Al1": "F4 1.63, F3 1.63, F2 1.63"}, "bader_charges_e": {"Al1": 2.6, "F4": -0.87}}, {"state": "the surface without its Al atom and 3 F, with its other metal atoms free to change sites", "formula": "Al₃₅O₃₆F₃₃", "other_starts_relaxed_by_dft_lie_higher_by_eV": [0.17, 0.2, 0.35, 0.63, 0.95, 1.04], "bonded_neighbours_Å": {"Al34": "F50 1.65, O79 1.75, O88 1.78, O98 1.83", "F50": "Al34 1.65", "O88": "Al34 1.78, Al7 1.92, Al2 2.00, Al22 2.03", "O79": "Al34 1.75, Al6 1.76, Al22 1.91", "Al2": "O77 1.76, O98 1.86, O88 2.00, F54 1.80, F37 1.88", "F37": "Al30 1.85, Al2 1.88", "Al20": "F40 1.66, O81 1.78, O86 1.79, O98 1.84", "Al30": "O83 1.74, O94 1.74, F37 1.85, F41 1.93, F55 2.10"}, "gap_eV": {"r²SCAN+rVV10": 4.68, "HSE06-D3(BJ)": 5.76}, "dipole_e_Å": -0.18}]}, "run_times": ["r²SCAN+rVV10 relaxation in our DFT code, with the learned potential PET-MAD choosing the steps, 24 runs (104 to 122 atoms): 40 to 252 s each on 16 vCPUs (AMD EPYC, AMD EPYC 9755, Intel Xeon, Intel Xeon 6975P-C).", "r²SCAN+rVV10 single point in our DFT code, with a search for lower electronic states, 24 runs (104 to 122 atoms): 45 to 262 s each on 16 vCPUs (AMD EPYC, AMD EPYC 9755, Intel Xeon).", "search for low forms with the learned potential PET-MAD and D3(BJ), 9 runs (104 to 122 atoms): 757 to 4,035 s each on 16 vCPUs (AMD EPYC, Intel Xeon).", "search for low forms with the learned potential PET-MAD and D3(BJ) (108 atoms): 3,454 s on 32 vCPUs (AMD EPYC).", "rev-vdW-DF2 single point in our DFT code, with a search for lower electronic states, 4 runs (104 to 122 atoms): 74 to 105 s each on 16 vCPUs (AMD EPYC 9755).", "RPBE single point in our DFT code, with a search for lower electronic states, 4 runs (104 to 122 atoms): 40 to 56 s each on 16 vCPUs (AMD EPYC 9755).", "HSE06-D3(BJ) single point in our DFT code, with a search for lower electronic states, 4 runs (104 to 122 atoms): 12 to 19 s each on one H100.", "ωB97M-V single point in our DFT code, with a search for lower electronic states, 4 runs (104 to 122 atoms): 28 to 44 s each on one H100.", "search for a molecule's low forms with the learned potential OrbMol-v2, 4 runs (2 to 18 atoms): 16 to 80 s each on 8 vCPUs (AMD EPYC).", "r²SCAN+rVV10 relaxation of a molecule in our DFT code, with the learned potential OrbMol-v2 choosing the steps, 5 runs (2 to 18 atoms): 12 to 102 s each on 16 vCPUs (AMD EPYC, Intel Xeon).", "r²SCAN+rVV10 single point of a molecule in our DFT code, with a search for lower electronic states, 4 runs (2 to 16 atoms): 29 to 47 s each on 8 vCPUs (AMD EPYC).", "rev-vdW-DF2 single point of a molecule in our DFT code, with a search for lower electronic states, 3 runs (2 to 16 atoms): 18 to 47 s each on 8 vCPUs (AMD EPYC).", "RPBE single point of a molecule in our DFT code, with a search for lower electronic states, 3 runs (2 to 16 atoms): 9 to 29 s each on 8 vCPUs (AMD EPYC).", "HSE06-D3(BJ) single point of a molecule in our DFT code, with a search for lower electronic states, 2 runs (16 to 18 atoms): 27 to 95 s each on 16 vCPUs (AMD EPYC, Intel Xeon).", "ωB97M-V single point of a molecule in our DFT code, with a search for lower electronic states, 2 runs (16 to 18 atoms): 129 to 398 s each on 16 vCPUs (AMD EPYC, Intel Xeon).", "HSE06-D3(BJ) single point of a molecule in our DFT code, with a search for lower electronic states, 2 runs (2 to 4 atoms): 19 to 20 s each on 8 vCPUs (AMD EPYC).", "ωB97M-V single point of a molecule in our DFT code, with a search for lower electronic states, 2 runs (2 to 4 atoms): 63 to 66 s each on 8 vCPUs (AMD EPYC).", "r²SCAN+rVV10 single point of a molecule in our DFT code, with a search for lower electronic states (18 atoms): 91 s on 16 vCPUs (Intel Xeon).", "rev-vdW-DF2 single point of a molecule in our DFT code, with a search for lower electronic states (18 atoms): 38 s on 16 vCPUs (AMD EPYC).", "RPBE single point of a molecule in our DFT code, with a search for lower electronic states (18 atoms): 30 s on 16 vCPUs (Intel Xeon)."]}